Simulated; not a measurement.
{"molecule": "PbI4", "what": "The cross section and rate for the ionisation of lead tetraiodide by electrons, with its polarisability, in the gas", "formula": "I4Pb", "about": "Each species is calculated as one molecule in vacuum, in its lowest form found. Molecules are chosen to fill series, and some have never been made.", "series": ["The ions of MI4, in the gas", "The ions of PbX4, in the gas", "The ions of PbIₙ, in the gas"], "method": {"structure": "The lowest form found of the neutral, a singlet, from starts that the learned potential OrbMol-v2 proposed. It was relaxed in ωB97X-D3(BJ), in PySCF.", "cross_section": "The binary-encounter-Bethe (BEB) model of Kim and Rudd (Phys. Rev. A 50, 3954), a formula with no fitted constant, on the binding and kinetic energies of Hartree–Fock orbitals from PySCF 2.15.1. Those are in def2-TZVP. The level with the largest share (79%) of the orbital that ωB97X-D3(BJ)'s ion lacks is moved to ωB97M-V's vertical ionisation energy, as is any that lies above that, and the others keep Hartree–Fock's energies, which are often too deep. The rates depend strongly on those levels, so they're rougher than the peak. It's the total over all the ions that a collision gives, but leaves out excitation followed by autoionisation. Orbitals of like energies are listed together. Atoms beyond Ne have that basis uncontracted, and SBKJC core potentials, after Huo and Kim (Chem. Phys. Lett. 319, 576). Ionisation from those cores is left out. Pb's 5d shell would add 13% to PbF2's peak.", "on_G₀W₀'s_levels": "The same sum, on ωB97X-D3(BJ)'s orbitals in that basis, with their binding energies from PySCF's G₀W₀ (density-fitted, by analytic continuation), and with no level moved. Each estimates a band of the photoelectron spectrum, without spin–orbit coupling, though beyond about 20 eV a real band often breaks up into satellites. Levels that DFT puts deeper than 40 eV only keep DFT's energies, and are marked so. A level's make-up is Löwdin's, in the free atoms' orbitals.", "dipole_and_polarisability": "ωB97M-V without its VV10 term, in PySCF, with all electrons in x2c-TZVPPall and diffuse functions. The polarisability is the electronic part alone, from the dipole in small static fields."}, "checks_against_measurements": ["On 13 measured peak cross sections of main-group molecules (etchants, CO2 and halides of Si, Ga, Ge and Sn), BEB on Hartree–Fock's levels is off by a mean of 1.54 Å² (20.6%), and it misses the limits that were set beforehand (20% in values, 50% in their differences, and 85% of those with the right sign). Its mean signed error is -9.8%, and its largest is 3.71 Å². Its differences between related molecules are 38% off, and 10 of the 11 that are clearly not zero have the right sign. On those 13, BEB on G₀W₀'s levels is off by 22.7%, and misses the limits too. On 7 more (alcohols, oxides of nitrogen and C2H2), which are too few to judge, the two are off by 12.5% and 20.6%, or 16.1% and 19.5% with a rough value for SiMe4.", "The rates, and the cross sections away from the peak, aren't checked.", "On 240 measured photoelectron bands up to 20 eV, of 50 small closed-shell molecules with no metal (matched in order), G₀W₀ is off by a mean of 0.24 eV (1.6%) and at most 1.0 eV, which passes the limit of 3% that was set beforehand. On 58 measured first bands of closed shells, many with heavy atoms, G₀W₀ is off by a mean of 0.15 eV (1.3%) and at most 0.5 eV, which passes the limit of 3% that was set beforehand. Radicals' aren't checked.", "On 16 measured polarisabilities (of hydrides, halides, three metallocenes and OsO4), ωB97M-V is off by a mean of 0.31 Å³ (3.6%), which passes the limit of 6% that was set beforehand, as do its trends. It had no case like this one, so this counts as unchecked."], "vertical_ionisation_energy_eV": {"ωB97M-V": 9.57, "PBE0-D3(BJ)": 9.22, "r²SCAN-D4": 8.96, "B2GP-PLYP-D3(BJ)": 9.52, "CCSD(T)": 9.52}, "Hartree–Fock_orbitals_[binding_eV,kinetic_eV,electrons]": [[10.6, 13.6, 12, "moved to the ionisation energy"], [11.0, 12.3, 4], [12.5, 11.5, 6], [18.0, 10.7, 2], [24.5, 10.2, 6], [25.9, 8.1, 2]], "BEB_cross_section_Å²": {"10 eV": 0.571, "12 eV": 3.64, "15 eV": 8.99, "20 eV": 15.6, "30 eV": 22.4, "50 eV": 25.7, "70 eV": 24.9, "100 eV": 22.4, "200 eV": 16.0, "500 eV": 8.64, "1000 eV": 5.06}, "its_peak": {"eV": 52, "Å²": 25.7}, "BEB_rate_coefficient_for_Maxwellian_electrons_m³_per_s": {"kT = 2 eV": {"value": 1.6e-15, "with_the_methods'_highest_and_lowest_ionisation_energies": [1.6e-15, 2.4e-15]}, "kT = 3 eV": {"value": 1.1e-14, "with_the_methods'_highest_and_lowest_ionisation_energies": [1.1e-14, 1.5e-14]}, "kT = 5 eV": {"value": 6e-14, "with_the_methods'_highest_and_lowest_ionisation_energies": [6e-14, 7.1e-14]}, "kT = 10 eV": {"value": 2.4e-13, "with_the_methods'_highest_and_lowest_ionisation_energies": [2.4e-13, 2.7e-13]}}, "on_G₀W₀'s_levels": {"G₀W₀_levels_[binding_eV,kinetic_eV,electrons,make-up]": [[10.0, 13.8, 12, "100% I 5p"], [10.4, 12.5, 4, "100% I 5p"], [11.9, 11.6, 6, "73% I 5p, 21% Pb 6p"], [16.7, 11.1, 2, "40% Pb 6s, 31% I 5p"], [21.2, 10.5, 6, "88% I 5s"], [22.4, 8.1, 2, "71% I 5s, 25% Pb 6s"]], "BEB_cross_section_Å²": {"10 eV": 0.0052, "12 eV": 3.04, "15 eV": 8.58, "20 eV": 15.3, "30 eV": 22.7, "50 eV": 26.2, "70 eV": 25.4, "100 eV": 22.9, "200 eV": 16.3, "500 eV": 8.81, "1000 eV": 5.16}, "its_peak": {"eV": 52, "Å²": 26.2}, "BEB_rate_coefficient_for_Maxwellian_electrons_m³_per_s": {"kT = 2 eV": 1.4e-15, "kT = 3 eV": 1e-14, "kT = 5 eV": 5.7e-14, "kT = 10 eV": 2.4e-13}, "agreement": "Its first level, at 9.99 eV, is 1% above ωB97M-V's vertical ionisation energy without its spin–orbit shift. Its peak is 2% above that on Hartree–Fock's levels, and its rate at kT = 3 eV is 8% below theirs."}, "in_ωB97M-V": {"dipole_moment_D": 0.01, "mean_polarisability_Å³": 29.8}, "atoms_in_ωB97X-D3(BJ)_Å": "Pb 0.000 0.000 0.000; I 1.946 -1.455 -1.128; I 0.788 2.552 0.219; I -0.538 -0.986 2.433; I -2.200 -0.106 -1.525", "run_times": ["ωB97X-D3(BJ) relaxations of a neutral species, with its vibrations, and its single points in four functionals and with spin–orbit coupling, and its ions at that structure, its Hartree–Fock orbitals and its dipole in small fields, in PySCF (5 atoms): 1,971 s on 16 vCPUs (AMD EPYC).", "ωB97X-D3(BJ) single points of a neutral and its cation, with the neutral's Hartree–Fock orbitals and G0W0 levels, in PySCF (5 atoms): 137 s on 16 vCPUs (AMD EPYC)."]}